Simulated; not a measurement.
{"material": "CaPt5", "structure_type": "space group P6/mmm", "space_group": "P6/mmm (191)", "method": "Plane-wave PAW DFT, on a perfect, fully ordered crystal. r²SCAN, PBEsol and RPBE each relaxed it at 0 K within its space group, and searched its primitive cell for a lower electronic or magnetic state. Each keeps its own lattice. The main method is r²SCAN, whose lattice and moments any further method takes, with no such search. Spin–orbit coupling is left out unless it's named. Each film or square line is a flawless single crystal at 295 K, with the bulk's bands, and with walls that are assumed to scatter every electron diffusely. Grain boundaries, liners, surface states and confinement are left out, so the narrowest widths only show that model's limit. It's solved in the relaxation-time approximation, in which each state takes the transport time of the nearest patch of the Fermi surface in the bulk's full Boltzmann solution for scattering by phonons. A mean is over 192 evenly spread orientations, as for long grains in series.", "lab_check": "This model passed its lab check on elemental metals' films. With diffuse faces the main method differed from 16 measured rises in resistivity of thin single-crystal films, of 6 elemental metals and nearly all from one laboratory, by 39% on average (12 too low), where our limit for passing is 50%, and gave about half of the one magnet's. It differed from 12 less certain values by a factor of 1.5 on average. An earlier study of this model missed a stricter limit on more films. Lines are unchecked. No compound has a firm check.", "conventional_cell_by_method": {"r²SCAN": {"a_A": 5.3513, "c_A": 4.3885}, "PBEsol": {"a_A": 5.3171, "c_A": 4.3698}, "RPBE": {"a_A": 5.4317, "c_A": 4.4513}}, "primitive_cell_in_r²SCAN": {"vectors_A": [[5.3513, 0.0, 0.0], [-2.6756, 4.6343, 0.0], [0.0, 0.0, 4.3885]], "fractional_sites": [["Ca", 0.0, 0.0, 0.0], ["Pt", 0.3333, 0.6667, 0.0], ["Pt", 0.6667, 0.3333, 0.0], ["Pt", 0.5, 0.0, 0.5], ["Pt", 0.0, 0.5, 0.5], ["Pt", 0.5, 0.5, 0.5]]}, "largest_difference_from_a_fuller_solution_on_the_Cartesian_axes_at_5_to_20_nm_percent": {"r²SCAN": 0.5, "PBEsol": 0.7, "RPBE": 0.6, "r²SCAN with spin–orbit coupling": 1.2}, "widths_nm": [2, 3, 4, 5, 7, 10, 15, 20, 30, 50], "mean_resistivity_uohm_cm": {"r²SCAN": {"bulk": 18.2, "film": [48.0, 38.8, 33.9, 30.9, 27.3, 24.5, 22.3, 21.2, 20.1, 19.3], "line": [81.8, 60.7, 50.1, 43.6, 36.2, 30.6, 26.2, 24.1, 22.0, 20.4]}, "PBEsol": {"bulk": 17.1, "film": [46.2, 37.3, 32.5, 29.5, 26.0, 23.3, 21.1, 20.1, 19.0, 18.2], "line": [79.3, 58.8, 48.3, 42.0, 34.7, 29.3, 25.0, 22.9, 20.9, 19.3]}, "RPBE": {"bulk": 19.7, "film": [50.2, 40.7, 35.7, 32.6, 28.9, 26.1, 23.8, 22.7, 21.6, 20.8], "line": [84.2, 62.8, 52.0, 45.4, 37.9, 32.2, 27.8, 25.6, 23.5, 21.9]}, "r²SCAN with spin–orbit coupling": {"bulk": 24.5, "film": [60.0, 48.9, 43.1, 39.4, 35.1, 31.8, 29.2, 28.0, 26.7, 25.8], "line": [99.2, 74.4, 61.8, 54.2, 45.5, 38.9, 33.8, 31.3, 28.9, 27.1]}}, "least_and_most_of_the_orientations_tried_in_r²SCAN_uohm_cm": {"film": {"5 nm": [17.2, 37.0], "10 nm": [15.5, 28.6], "20 nm": [14.5, 24.3]}, "line": {"5 nm": [20.4, 48.7], "10 nm": [17.3, 33.6], "20 nm": [15.4, 26.7]}}, "by_top_face_in_r²SCAN_uohm_cm": {"(0001), with the current along [11-20]": {"film": {"5 nm": 29.2, "10 nm": 25.0, "20 nm": 22.7}, "line": {"5 nm": 43.5, "10 nm": 32.0, "20 nm": 26.1}}, "(0001), with the current at right angles to [11-20]": {"film": {"5 nm": 29.2, "10 nm": 25.0, "20 nm": 22.7}, "line": {"5 nm": 46.5, "10 nm": 33.2, "20 nm": 26.6}}, "(10-10), with the current along [0001]": {"film": {"5 nm": 17.2, "10 nm": 15.5, "20 nm": 14.5}, "line": {"5 nm": 20.4, "10 nm": 17.3, "20 nm": 15.4}}, "(10-10), with the current at right angles to [0001]": {"film": {"5 nm": 33.1, "10 nm": 27.2, "20 nm": 23.8}, "line": {"5 nm": 43.4, "10 nm": 32.0, "20 nm": 26.1}}, "(11-20), with the current along [0001]": {"film": {"5 nm": 17.4, "10 nm": 15.6, "20 nm": 14.5}, "line": {"5 nm": 20.4, "10 nm": 17.3, "20 nm": 15.4}}, "(11-20), with the current at right angles to [0001]": {"film": {"5 nm": 37.0, "10 nm": 28.6, "20 nm": 24.3}, "line": {"5 nm": 46.5, "10 nm": 33.2, "20 nm": 26.6}}, "(10-11), with the current along [-12-10]": {"film": {"5 nm": 33.4, "10 nm": 27.0, "20 nm": 23.6}, "line": {"5 nm": 44.1, "10 nm": 32.5, "20 nm": 26.4}}, "(10-11), with the current at right angles to [-12-10]": {"film": {"5 nm": 34.4, "10 nm": 25.6, "20 nm": 21.1}, "line": {"5 nm": 44.9, "10 nm": 30.5, "20 nm": 23.5}}}, "mean_resistivity_of_a_10_nm_line": {"range_across_methods_as_percent_of_their_mean": 29.0, "over_copper's_in_the_same_functional": {"r²SCAN": 3.76, "PBEsol": 3.65, "RPBE": 3.71, "r²SCAN with spin–orbit coupling": 4.79}}, "mean_resistivity_of_a_5_nm_line": {"range_across_methods_as_percent_of_their_mean": 26.0, "over_copper's_in_the_same_functional": {"r²SCAN": 3.0, "PBEsol": 2.93, "RPBE": 2.94, "r²SCAN with spin–orbit coupling": 3.74}}, "run_times": ["r²SCAN relaxation of the crystal, with a search for lower electronic states, in the DFT code (6 atoms): 47 s on 32 vCPUs (AMD EPYC).", "PBEsol relaxation of the crystal, with a search for lower electronic states, in the DFT code (6 atoms): 53 s on 32 vCPUs (Intel Xeon).", "RPBE relaxation of the crystal, with a search for lower electronic states, in the DFT code (6 atoms): 54 s on 32 vCPUs (AMD EPYC 9755).", "r²SCAN phonons and phonon-limited resistivity, in the DFT code (6 atoms): 686 s on 32 vCPUs (AMD EPYC).", "PBEsol phonons and phonon-limited resistivity, in the DFT code (6 atoms): 770 s on 32 vCPUs (Intel Xeon).", "RPBE phonons and phonon-limited resistivity, in the DFT code (6 atoms): 427 s on 32 vCPUs (AMD EPYC).", "r²SCAN with spin–orbit coupling phonons and phonon-limited resistivity, in the DFT code (6 atoms): 2,937 s on 32 vCPUs (AMD EPYC)."]}